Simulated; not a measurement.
{"formula": "Hf2WNi", "space_group": "P4/mmm", "property": "relaxed structure and formation energy", "method": {"name": "r²SCAN", "program": "dft", "known_error": "On alloys and other crystals with few anions or none in our tests, it missed measured formation enthalpies by 0.05 eV per atom and volumes by 1.5% on average. Its competing phases and elements may have used any of our builds. Put on one zero, their energies agreed within 0.13 meV per atom in nine of ten, but about one magnetic run in fifty ended in another state."}, "notes": ["A learned potential took the relaxation's first steps, and DFT finished it. No distortion of lower symmetry was looked for, except any that an order of spins or orbitals brings, so the crystal may be unstable against one.", "The values with spin–orbit coupling rest on a further run, with no atom moved. All the others leave it out.", "The hull is built from a list of measured and predicted phases of these elements, in the same method. Most of those were relaxed by a learned potential and then loosely by DFT, which in a few left the potential's cell as it was.", "In our tests the cohesive energies of 22 transition metals missed by 0.4 eV per atom on average, and a compound carries its elements' errors in proportion.", "The states at the Fermi level are averaged over about 0.1 eV.", "The formation energy is relative to hcp Hf, bcc W and ferromagnetic fcc Ni.", "Our list of phases has no other structure of this formula, so none was compared."], "values": {"formation_energy_eV_per_atom": -0.142, "energy_above_hull_meV_per_atom": 170, "cohesive_energy_eV_per_atom": 6.48, "band_gap_eV": 0.0, "states_at_fermi_level_per_eV_per_atom": 0.78, "unenhanced_sommerfeld_coefficient_mJ_per_K2_per_mol_of_atoms": 1.84, "density_g_per_cm3": 14.53, "volume_Å3_per_atom": 17.13, "magnetic_order": "none", "formation_energy_with_spin_orbit_eV_per_atom": -0.139, "band_gap_with_spin_orbit_eV": 0.0, "states_at_fermi_level_with_spin_orbit_per_eV_per_atom": 0.81, "dimensions_of_bonding": 3, "is_polar": false, "nearest_neighbours_Å": {"Hf–Ni": 2.8, "Hf–W": 2.83}, "neighbours": {"Hf": "4 Ni at 2.80 Å, 4 W at 2.83 Å and 6 Hf (1 at 3.15 and 5 at 3.27 Å)", "W": "8 Hf at 2.83 Å, 2 Ni at 3.21 Å and 4 W at 3.27 Å", "Ni": "8 Hf at 2.80 Å, 2 W at 3.21 Å and 4 Ni at 3.27 Å"}, "lowest_mixture_of_other_formulas": [{"formula": "HfNi", "space_group": "Cmcm", "share_of_atoms": 0.5, "formation_energy_eV_per_atom": -0.5, "structure_is_from": "the Materials Project"}, {"formula": "HfW2", "space_group": "Fd-3m", "share_of_atoms": 0.375, "formation_energy_eV_per_atom": -0.166, "structure_is_from": "the Materials Project"}, {"formula": "Hf", "share_of_atoms": 0.125}], "energy_above_that_mixture_meV_per_atom": 170}, "structure": {"cell": {"a": 3.267, "c": 6.421}, "sites": [["Hf", "2g", 0, 0, 0.2545], ["W", "1c", 0.5, 0.5, 0], ["Ni", "1d", 0.5, 0.5, 0.5]], "relaxed_in": "r²SCAN", "before_relaxation": {"source": "a calculated one from the Alexandria database", "space_group": "P4/mmm", "cell": {"a": 3.284, "c": 6.452}, "sites": [["Hf", "2g", 0, 0, 0.2541], ["W", "1c", 0.5, 0.5, 0], ["Ni", "1d", 0.5, 0.5, 0.5]]}}, "notes_on_the_results": {"notes": ["No lower state came from starting with parallel or opposed spins."]}, "run_times": {"relaxation_and_ground_state": ["The learned potential PET-OMat, first guess at the structure, which DFT may not use (4 atoms): 10 s on 4 vCPUs (Intel Xeon).", "r²SCAN single point, 16 runs: from 8 s (4 atoms, 486 k-points, light settings) to 32 s (8 atoms, 256 k-points, spin-polarised, light settings) on 4 vCPUs (Intel Xeon), summing to 4.1 min.", "r²SCAN relaxation (4 atoms, 512 k-points, 5 steps): 17 s on 4 vCPUs (Intel Xeon).", "r²SCAN relaxation (4 atoms, 3,072 k-points, 5 steps): 8 s on 16 vCPUs (AMD EPYC).", "r²SCAN single point with band energies (4 atoms, 648 k-points, bands at 269 k-points): 12 s on 4 vCPUs (Intel Xeon).", "r²SCAN single point with density of states (4 atoms, 2,000 k-points): 20 s on 4 vCPUs (Intel Xeon).", "r²SCAN+SOC single point with density of states (4 atoms, 2,000 k-points): 24 s on 16 vCPUs (Intel Xeon).", "Together these used 29 vCPU-minutes."]}}